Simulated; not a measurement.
{"formula": "Na2U3Se8", "space_group": "C2/m", "property": "electric field gradients and quadrupole couplings", "method": {"name": "r²SCAN+rVV10", "program": "dft", "known_error": "In our tests on 74 crystals, none a known magnet or with a U, 83 quadrupole couplings lay typically 10% from the measured ones, but small ones can be far off, and in four salts with nearly degenerate d orbitals Fe's Mössbauer splittings were mostly 1.6 to 3 times too large."}, "notes": ["The gradients are for atoms at rest. Vzz is the tensor's principal value of largest size. A coupling is the size of eQVzz/h, for the isotope's tabulated quadrupole moment Q (Stone, IAEA, INDC(NDS)-0833, 2021). A site's number counts its element's sites in the structure's order.", "Spin–orbit coupling is left out, which can move the gradients at and beside U. In our tests it moved some heavy elements' by next to nothing, and Bi's in Bi₂Se₃ by over half.", "The gradients are those of the magnetic state, whose order, uneven filling of the orbitals or slight distortion can give a site a gradient or an asymmetry that the structure's symmetry forbids. Where it makes a site's atoms differ, the largest is given. An NQR line leaves out the hyperfine field of that order, which would split it.", "The remaining notes are on the crystal's structure and ground state.", "A partly filled 5f shell has several states in r²SCAN, and a calculation can end in one that is up to 0.1 eV per atom above the lowest, with another gap and another ranking of the magnetic orders.", "The ground state's moments on uranium are the spins alone, without the orbital moments that spin–orbit coupling brings. The real moments on uranium, and their order, may be quite different, or they may vanish.", "r²SCAN puts the filled 5f levels of uranium too high and the empty ones too low, so the real gap may be much wider than r²SCAN's.", "r²SCAN+rVV10 can choose the wrong magnetic order, or give one to a crystal that really has none."], "caution": "Some of these results are doubtful; see the notes after them.", "values": {"sites": {"Na": {"Vzz_1e21_V_per_m2": 0.42, "asymmetry": 0.88, "Vzz_axis": "at 57° to its shortest bond (to Se)", "isotope": "23Na", "quadrupole_coupling_size_MHz": 1.07, "highest_NQR_line_MHz": 0.597}, "U1": {"Vzz_1e21_V_per_m2": null}, "U2": {"Vzz_1e21_V_per_m2": null}, "Se1": {"Vzz_1e21_V_per_m2": -1.39, "asymmetry": 0.15}, "Se2": {"Vzz_1e21_V_per_m2": 1.7, "asymmetry": 0.24}, "Se3": {"Vzz_1e21_V_per_m2": -2.41, "asymmetry": 0.5}}}, "structure": {"cell": {"a": 14.121, "b": 8.316, "c": 7.11, "beta": 107.31}, "sites": [["Na", "4i", 0.2713, 0, 0.8564], ["U", "2a", 0, 0, 0], ["U", "4h", 0, 0.2585, 0.5], ["Se", "4i", 0.1107, 0, 0.397], ["Se", "4i", 0.3832, 0, 0.5644], ["Se", "8j", 0.1108, 0.2326, 0.8935]], "relaxed_in": "r²SCAN+rVV10", "starting_structure": "a calculated one from the Alexandria database"}, "ground_state": {"method": "r²SCAN+rVV10", "program": "dft", "energy_above_hull_meV_per_atom": 86, "magnetic_order": "ferrimagnetic", "kind_of_order_is_decided_in_this_method": false}, "notes_on_the_results": {"notes": ["In 10²¹ V/m², Vzz comes out as +18.5 (asymmetry 0.25) at U1 and −8.89 (asymmetry 0.87) at U2. That isn't given as a value, since the f shell may be partly filled, and this calculation can't be relied on for which of its orbitals are filled.", "Where the asymmetry is near 1, Vzz's sign and axis say little.", "The remaining notes are on the crystal's structure and ground state.", "The magnetic order is undecided, since the lowest states are too close to rank with confidence."]}, "run_times": {"this_property": ["r²SCAN+rVV10 single point with electric field gradients, 2 runs (13 atoms, spin-polarised): 3.9 min (216 k-points) and 5.5 min (512 k-points) on 16 vCPUs (Intel Xeon)."]}}